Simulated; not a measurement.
{"material": "amorphous SiO₂/largely crystalline HfO₂ with an oxide layer of 75% Nb and 25% Sc", "family": "dipole layers between amorphous silica and largely crystalline hafnia", "design": {"dopant": "Sc", "codopant": "Nb", "share": 75}, "added_cations_1e14_per_cm2": {"Nb": 5.44, "Sc": 1.81}, "method": "Learned potentials made this structure. NEP89 quenched the two films, and PET-MAD relaxed them, and then, with every mass set to 25 u, melted the middle of the stack at 5000 K, held it at 3200 K for 4.5 ps, cooled it to 1400 K in 9 ps and then to 100 K, and relaxed it. r²SCAN at 500 eV (PAW, Γ point, dipole correction) then relaxed it for up to 12 steps, towards 0.12 eV/Å. Atoms tagged 0 stayed where the potentials put them, and those tagged 2 moved as one body. The undoped stacks' and crystalline oxides' values were calculated beforehand in the DFT code, with the same PAW files. A threshold shift is the vacuum step of a blank, which is the same stack with a layer of HfO₂, less this stack's.", "check_against_measurements": "This method missed its check: for six elements, differences between mean shifts were 0.32 V off, where 0.25 was allowed and predicting no change gives 0.44. That supports a large change's direction, and not its size. The other quantities are unchecked. No measured shift was compared for Nb. Measured with Sc alone, in other stacks: −0.05 V for a whole film of its oxide, with fixed charge taken out (Adachi et al., ECS Transactions 11(4), 157, 2007).", "limits": "There is no silicon channel, gate metal or fixed charge, and the layer was put at the interface by hand. The potentials have no explicit long-range electrostatics. PET-MAD's energies favour large dipoles more than r²SCAN's do, so it probably exaggerates differences between layers. The slab's free faces can set its gap. The melt's height is fixed by an assumed volume for each oxide, which the added thickness mostly repeats.", "note": "This is one small glass. Its step scatters from glass to glass by 0.6 to 1.2 V, depending on the layer, so only the mean of many is a prediction. A state's shares are as the DFT code divides it among the atoms, and another division would give other shares.", "zero_of_the_shifts": "The blank only adds HfO₂ to HfO₂, which should shift nothing, yet its vacuum step lies 0.26 ± 0.05 V from that of the stack with no layer, for an unknown cause. So the zero of these shifts is unsure by about that much, and those from the blank were mostly more negative than the measured ones. This layer's mean shift is negative from the blank and positive from the stack with no layer, so the calculation doesn't show which way it moves a threshold.", "threshold_shift_of_all_cells_V": {"mean": -0.205, "standard_error": 0.066, "cells": 126, "mean_from_the_stack_with_no_layer": 0.056}, "r2SCAN": {"vacuum_step_hafnia_less_silica_eV": -1.697, "slab_gap_eV": 3.274, "highest_filled_state_shares": {"O": 0.95, "Si": 0.03, "Hf": 0.0, "Nb": 0.0, "Sc": 0.02}, "lowest_empty_state_shares": {"O": 0.29, "Si": 0.01, "Hf": 0.03, "Nb": 0.66, "Sc": 0.01}, "threshold_shift_V": 0.104, "largest_force_left_eV_per_angstrom": 0.099, "dopants": {"Nb": {"effective_coordination_number": 4.58, "oxygen_bond_angstrom": 1.918, "share_of_its_oxygens_on_Si": 0.16, "share_of_its_oxygens_on_Hf": 0.72}, "Sc": {"effective_coordination_number": 4.36, "oxygen_bond_angstrom": 2.055, "share_of_its_oxygens_on_Si": 0.36, "share_of_its_oxygens_on_Hf": 0.82}}, "Si_O_Si_bridges": 44, "oxygens_on_one_Si": 8, "O_O_bonds": 0}, "structure_from_the_learned_potentials": {"cell_angstrom": [10.5, 10.5, 30.0], "elements": "O O O Si O O Si O O Si Si Si O O Si Si O Si O Si O Si Si Si O O Si O Si O O O Si Si O O Si O O Si O O Si O O O O O O O O O O Si O Si Si O O Si O O O O O O O O Si O O O O O O O Hf Hf Hf Hf Hf Hf O Hf O Hf O O O O Hf O Hf O O O Hf O O Hf O O O O O O Hf Hf O O O O Hf Hf O O O O O O O O O O Hf O O O O O Hf Hf Hf Hf O Hf O Hf O O O O O Hf O Nb O O Sc O O O O O O Sc Nb O O Nb O O O Nb Nb O Nb O O O", "tags": "10010000100000111011110111110010001010000100001011110011000110000111010121122221211111121222112222112211111121212121211121222121221122221212122111111111111111111111111111", "positions_angstrom": [[0.523, 0.294, 12.666], [1.394, 6.51, 7.678], [8.62, 4.161, 5.42], [0.244, 6.841, 11.418], [8.257, 10.079, 8.96], [5.277, 7.773, 5.892], [3.845, 8.242, 6.46], [9.301, 0.424, 6.859], [5.37, 8.117, 10.491], [4.896, 7.31, 9.171], [1.675, 0.043, 9.046], [8.517, 4.153, 8.548], [9.757, 8.275, 7.592], [2.667, 0.768, 8.009], [8.07, 0.132, 10.464], [7.617, 2.937, 10.711], [4.145, 6.831, 12.348], [6.628, 7.547, 6.746], [3.975, 6.108, 9.811], [1.977, 0.634, 12.083], [4.207, 2.166, 10.314], [8.634, 8.576, 14.826], [4.367, 3.67, 6.463], [5.546, 7.641, 12.068], [9.139, 9.627, 11.128], [7.483, 9.211, 15.731], [8.12, 6.069, 13.06], [0.403, 8.202, 12.305], [2.022, 5.938, 6.295], [6.277, 7.185, 8.313], [6.525, 0.075, 10.854], [3.202, 4.806, 6.329], [3.911, 0.792, 6.998], [8.727, 9.536, 7.51], [6.603, 2.548, 9.531], [3.847, 7.892, 8.064], [10.018, 9.554, 12.449], [3.892, 2.138, 6.04], [4.679, 3.568, 8.052], [0.535, 7.675, 8.398], [0.061, 2.708, 6.589], [7.759, 4.631, 13.746], [7.195, 4.681, 6.091], [7.486, 8.92, 6.678], [1.434, 8.998, 8.642], [0.747, 5.16, 5.578], [7.816, 2.528, 15.363], [3.81, 9.864, 6.218], [10.481, 7.113, 9.833], [8.558, 1.639, 10.959], [5.637, 8.928, 13.003], [2.137, 2.24, 11.886], [7.202, 4.192, 7.629], [10.064, 4.243, 6.24], [9.492, 6.049, 12.132], [3.314, 5.917, 11.304], [5.148, 2.332, 8.981], [7.341, 6.294, 6.029], [0.371, 0.977, 8.845], [3.635, 2.829, 11.704], [2.178, 10.486, 10.592], [2.702, 7.331, 5.706], [9.688, 4.899, 7.691], [8.979, 2.593, 8.665], [5.714, 4.137, 5.613], [1.711, 6.123, 11.449], [3.621, 4.399, 11.677], [8.263, 4.365, 10.144], [9.943, 1.676, 7.713], [6.844, 6.65, 12.213], [5.21, 1.019, 7.994], [3.137, 0.177, 13.152], [10.05, 0.847, 24.58], [3.832, 6.964, 17.916], [1.202, 1.557, 18.87], [1.301, 3.241, 22.564], [3.053, 4.658, 23.045], [1.3, 1.995, 24.152], [8.306, 7.24, 24.155], [3.456, 1.345, 14.952], [6.552, 4.659, 23.044], [8.358, 2.684, 20.58], [1.546, 9.386, 18.711], [6.352, 0.492, 19.242], [1.527, 4.122, 18.803], [2.998, 0.539, 18.944], [5.975, 6.98, 19.741], [8.312, 8.489, 22.572], [3.205, 4.57, 16.875], [1.302, 5.768, 22.764], [10.053, 9.904, 23.058], [1.304, 8.49, 22.572], [1.263, 2.931, 20.5], [0.252, 6.438, 17.127], [10.056, 8.536, 24.534], [3.052, 8.538, 24.528], [8.302, 1.993, 24.15], [3.05, 3.29, 24.52], [2.06, 2.66, 15.063], [2.971, 5.561, 19.189], [10.051, 3.289, 24.525], [4.801, 0.52, 22.761], [10.365, 9.533, 20.865], [8.305, 0.845, 19.526], [6.262, 9.693, 20.794], [4.619, 9.496, 18.537], [4.752, 8.408, 20.43], [10.147, 5.191, 18.672], [4.804, 5.772, 22.757], [9.997, 4.289, 20.628], [6.549, 3.289, 24.516], [6.742, 4.438, 20.837], [3.05, 9.906, 23.054], [6.532, 0.458, 15.542], [3.057, 6.095, 24.573], [8.049, 3.461, 18.685], [8.304, 0.516, 22.765], [0.959, 6.587, 19.535], [9.76, 1.075, 17.189], [4.75, 4.52, 19.169], [3.051, 0.85, 24.576], [6.429, 1.922, 20.715], [1.3, 0.518, 22.767], [4.799, 3.246, 22.561], [6.551, 9.907, 23.053], [2.996, 1.838, 20.613], [6.553, 6.096, 24.572], [8.4, 6.107, 18.896], [8.308, 3.24, 22.563], [8.304, 5.769, 22.761], [10.157, 0.192, 19.239], [4.688, 3.008, 20.48], [4.8, 1.996, 24.146], [4.805, 7.242, 24.151], [10.052, 6.094, 24.577], [10.053, 4.656, 23.049], [7.019, 1.089, 17.374], [1.304, 7.241, 24.156], [3.206, 7.077, 20.566], [6.554, 8.538, 24.525], [3.065, 9.668, 20.807], [4.803, 8.494, 22.569], [6.549, 0.849, 24.574], [1.446, 8.283, 20.502], [9.596, 8.948, 18.225], [4.714, 5.386, 16.157], [10.109, 3.743, 17.104], [4.734, 1.637, 18.908], [1.667, 2.908, 16.932], [2.254, 8.655, 16.298], [8.363, 7.076, 14.322], [4.718, 10.036, 15.737], [10.097, 8.612, 15.567], [10.147, 1.74, 20.811], [4.635, 7.196, 15.496], [5.372, 0.239, 12.35], [8.629, 2.465, 17.058], [6.699, 3.234, 12.001], [8.917, 9.593, 13.617], [3.998, 8.486, 16.714], [2.952, 4.377, 20.942], [5.216, 2.141, 15.4], [6.239, 5.287, 17.217], [6.701, 5.423, 19.163], [0.417, 8.248, 17.166], [4.522, 2.311, 12.986], [6.452, 3.153, 13.886], [5.226, 4.549, 14.592], [6.703, 1.102, 13.628], [2.851, 1.135, 16.97]]}, "structure_after_r2SCAN": {"cell_angstrom": [10.5, 10.5, 30.0], "elements": "O O O Si O O Si O O Si Si Si O O Si Si O Si O Si O Si Si Si O O Si O Si O O O Si Si O O Si O O Si O O Si O O O O O O O O O O Si O Si Si O O Si O O O O O O O O Si O O O O O O O Hf Hf Hf Hf Hf Hf O Hf O Hf O O O O Hf O Hf O O O Hf O O Hf O O O O O O Hf Hf O O O O Hf Hf O O O O O O O O O O Hf O O O O O Hf Hf Hf Hf O Hf O Hf O O O O O Hf O Nb O O Sc O O O O O O Sc Nb O O Nb O O O Nb Nb O Nb O O O", "tags": "10010000100000111011110111110010001010000100001011110011000110000111010121122221211111121222112222112211111121212121211121222121221122221212122111111111111111111111111111", "positions_angstrom": [[0.616, 0.264, 12.731], [1.394, 6.51, 7.678], [8.62, 4.161, 5.42], [0.325, 6.825, 11.406], [8.257, 10.079, 8.96], [5.277, 7.773, 5.892], [3.845, 8.242, 6.46], [9.301, 0.424, 6.859], [5.405, 8.091, 10.503], [4.896, 7.31, 9.171], [1.675, 0.043, 9.046], [8.517, 4.153, 8.548], [9.757, 8.275, 7.592], [2.667, 0.768, 8.009], [8.134, 0.141, 10.46], [7.633, 2.94, 10.689], [4.235, 6.789, 12.365], [6.628, 7.547, 6.746], [4.014, 6.087, 9.816], [2.053, 0.604, 12.1], [4.234, 2.15, 10.329], [8.805, 8.492, 14.842], [4.367, 3.67, 6.463], [5.632, 7.597, 12.071], [9.246, 9.68, 11.12], [7.677, 9.116, 15.79], [8.234, 6.034, 13.051], [0.482, 8.195, 12.276], [2.022, 5.938, 6.295], [6.277, 7.185, 8.313], [6.59, 0.05, 10.838], [3.202, 4.806, 6.329], [3.911, 0.792, 6.998], [8.727, 9.536, 7.51], [6.608, 2.544, 9.526], [3.847, 7.892, 8.064], [10.104, 9.543, 12.448], [3.892, 2.138, 6.04], [4.679, 3.568, 8.052], [0.535, 7.675, 8.398], [0.061, 2.708, 6.589], [7.935, 4.567, 13.707], [7.195, 4.681, 6.091], [7.486, 8.92, 6.678], [1.434, 8.998, 8.642], [0.747, 5.16, 5.578], [8.106, 2.443, 15.284], [3.81, 9.864, 6.218], [10.518, 7.098, 9.834], [8.586, 1.656, 10.957], [5.747, 8.889, 12.998], [2.216, 2.213, 11.948], [7.202, 4.192, 7.629], [10.064, 4.243, 6.24], [9.586, 6.025, 12.115], [3.388, 5.887, 11.32], [5.148, 2.332, 8.981], [7.341, 6.294, 6.029], [0.371, 0.977, 8.845], [3.708, 2.803, 11.738], [2.184, 10.49, 10.59], [2.702, 7.331, 5.706], [9.688, 4.899, 7.691], [8.979, 2.593, 8.665], [5.714, 4.137, 5.613], [1.788, 6.109, 11.447], [3.695, 4.373, 11.719], [8.266, 4.375, 10.14], [9.943, 1.676, 7.713], [6.94, 6.614, 12.23], [5.21, 1.019, 7.994], [3.247, 0.128, 13.121], [10.417, 0.774, 24.498], [4.207, 6.879, 17.79], [1.537, 1.52, 18.802], [1.668, 3.167, 22.482], [3.42, 4.584, 22.963], [1.668, 1.922, 24.07], [8.673, 7.166, 24.073], [3.693, 1.317, 14.9], [6.92, 4.585, 22.962], [8.699, 2.648, 20.494], [1.883, 9.356, 18.641], [6.71, 0.431, 19.179], [1.852, 4.089, 18.742], [3.343, 0.487, 18.874], [6.305, 6.887, 19.673], [8.679, 8.416, 22.49], [3.497, 4.534, 16.855], [1.669, 5.695, 22.682], [10.42, 9.83, 22.976], [1.671, 8.416, 22.49], [1.604, 2.882, 20.423], [0.492, 6.358, 16.998], [10.423, 8.463, 24.452], [3.419, 8.465, 24.446], [8.669, 1.919, 24.068], [3.417, 3.217, 24.438], [2.311, 2.625, 15.027], [3.33, 5.499, 19.098], [10.418, 3.215, 24.443], [5.168, 0.446, 22.679], [10.726, 9.483, 20.791], [8.661, 0.839, 19.395], [6.634, 9.618, 20.712], [4.956, 9.421, 18.462], [5.118, 8.343, 20.347], [10.479, 5.151, 18.576], [5.171, 5.699, 22.675], [10.343, 4.238, 20.552], [6.916, 3.216, 24.434], [7.092, 4.371, 20.76], [3.417, 9.833, 22.972], [6.807, 0.404, 15.457], [3.424, 6.022, 24.491], [8.33, 3.42, 18.599], [8.671, 0.443, 22.684], [1.312, 6.574, 19.381], [10.09, 1.001, 17.082], [5.104, 4.44, 19.087], [3.418, 0.776, 24.494], [6.788, 1.848, 20.648], [1.667, 0.444, 22.685], [5.166, 3.172, 22.479], [6.918, 9.834, 22.971], [3.338, 1.78, 20.533], [6.92, 6.022, 24.49], [8.745, 6.071, 18.854], [8.675, 3.167, 22.482], [8.671, 5.696, 22.679], [10.508, 0.145, 19.171], [5.045, 2.935, 20.399], [5.167, 1.922, 24.064], [5.172, 7.169, 24.069], [10.42, 6.02, 24.495], [10.42, 4.582, 22.967], [7.319, 1.026, 17.288], [1.671, 7.167, 24.074], [3.558, 7.027, 20.449], [6.922, 8.464, 24.443], [3.425, 9.606, 20.735], [5.17, 8.421, 22.487], [6.916, 0.776, 24.492], [1.807, 8.238, 20.409], [9.937, 8.884, 18.18], [4.993, 5.376, 16.137], [10.403, 3.657, 17.076], [5.088, 1.565, 18.842], [1.95, 2.862, 16.901], [2.54, 8.574, 16.252], [8.498, 7.0, 14.34], [4.977, 10.002, 15.65], [10.306, 8.541, 15.512], [10.489, 1.691, 20.742], [4.936, 7.16, 15.39], [5.458, 0.187, 12.329], [8.921, 2.364, 16.982], [6.723, 3.235, 11.986], [8.996, 9.52, 13.615], [4.306, 8.443, 16.61], [3.308, 4.319, 20.857], [5.481, 2.086, 15.379], [6.566, 5.249, 17.134], [7.059, 5.346, 19.06], [0.705, 8.166, 17.077], [4.627, 2.262, 13.0], [6.642, 3.103, 13.868], [5.424, 4.486, 14.579], [6.876, 1.062, 13.554], [3.167, 1.117, 16.923]]}, "run_times": ["melt and quench of 2 cells with the learned potential PET-MAD, 64 runs (170 atoms): 2,147 to 6,907 s each on 4 vCPUs (AMD EPYC, Intel Xeon).", "r²SCAN relaxation, 126 runs (170 atoms): 148 to 974 s each on 16 vCPUs (AMD EPYC, Intel Xeon).", "HSE06 single point, 4 runs (170 atoms): 543 to 800 s each on 16 vCPUs (AMD EPYC, Intel Xeon)."]}